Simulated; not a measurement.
{"formula": "PdPtZn3Sn2", "space_group": "P6_3/mmc", "property": "relaxed structure and formation energy", "method": {"name": "r²SCAN", "program": "dft", "known_error": "On alloys and other crystals with few anions or none in our tests, it missed measured formation enthalpies by 0.05 eV per atom and volumes by 1.5% on average. Its competing phases and elements may have used any of our builds. Put on one zero, their energies agreed within 0.13 meV per atom in nine of ten, but about one magnetic run in fifty ended in another state."}, "notes": ["A learned potential took the relaxation's first steps, and DFT finished it. No distortion of lower symmetry was looked for, except any that an order of spins or orbitals brings, so the crystal may be unstable against one.", "The values with spin–orbit coupling rest on a further run, with no atom moved. All the others leave it out.", "The hull is built from a list of measured and predicted phases of these elements, in the same method. Most of those were relaxed by a learned potential and then loosely by DFT, which in a few left the potential's cell as it was.", "In our tests the cohesive energies of 22 transition metals missed by 0.4 eV per atom on average, and a compound carries its elements' errors in proportion.", "The states at the Fermi level are averaged over about 0.1 eV.", "A label such as Zn1 counts that element's sites, in the structure's order.", "The formation energy is relative to fcc Pd (ferromagnetic in r²SCAN, unlike the real metal; the moments lower that metal by about 10 meV per Pd atom), fcc Pt, hcp Zn and grey Sn.", "Our list of phases has no other structure of this formula, so none was compared.", "r²SCAN puts grey tin, the reference for Sn, about 0.1 eV per atom too far below white tin, the metal (against the real difference in Mehl et al., arXiv:2010.07168). So a metal's formation energy can be about 0.1 eV too high for each Sn atom, as our fit to measured intermetallics also finds, with a wide scatter. That changes its energy above the hull only where elemental Sn is a competing phase."], "structure": {"cell": {"a": 4.335, "c": 15.599}, "sites": [["Pd", "2a", 0, 0, 0], ["Pt", "2c", "1/3", "2/3", 0.25], ["Zn", "2d", "1/3", "2/3", 0.75], ["Zn", "4e", 0, 0, 0.1687], ["Sn", "4f", "1/3", "2/3", 0.0729]], "relaxed_in": "r²SCAN", "before_relaxation": {"source": "a calculated one, made by putting other elements into a structure from the Materials Project or the Crystallography Open Database and relaxing it with the learned potential PET-OMat", "space_group": "P6_3/mmc", "cell": {"a": 4.392, "c": 15.793}, "sites": [["Pd", "2a", 0, 0, 0], ["Pt", "2c", "1/3", "2/3", 0.25], ["Zn", "2d", "1/3", "2/3", 0.75], ["Zn", "4e", 0, 0, 0.1681], ["Sn", "4f", "1/3", "2/3", 0.0732]]}}, "values": {"formation_energy_eV_per_atom": -0.408, "energy_above_hull_meV_per_atom": 9, "cohesive_energy_eV_per_atom": 3.37, "band_gap_eV": 0.0, "states_at_fermi_level_per_eV_per_atom": 0.25, "unenhanced_sommerfeld_coefficient_mJ_per_K2_per_mol_of_atoms": 0.58, "density_g_per_cm3": 9.61, "volume_Å3_per_atom": 18.14, "magnetic_order": "none", "formation_energy_with_spin_orbit_eV_per_atom": -0.399, "band_gap_with_spin_orbit_eV": 0.0, "states_at_fermi_level_with_spin_orbit_per_eV_per_atom": 0.25, "dimensions_of_bonding": 3, "is_polar": false, "nearest_neighbours_Å": {"Pt–Zn": 2.5, "Zn–Zn": 2.54, "Pd–Zn": 2.63, "Pd–Sn": 2.75}, "neighbours": {"Pd": "2 Zn at 2.63 Å and 6 Sn at 2.75 Å", "Pt": "9 Zn (3 at 2.50 and 6 at 2.81 Å) and 2 Sn at 2.76 Å", "Zn1": "3 Pt at 2.50 Å and 6 Zn at 2.81 Å", "Zn2": "4 Zn (1 at 2.54 and 3 at 2.81 Å), 1 Pd at 2.63 Å, 3 Pt at 2.81 Å and 3 Sn at 2.92 Å", "Sn": "3 Pd at 2.75 Å, 1 Pt at 2.76 Å, 3 Zn at 2.92 Å and 3 Sn at 3.38 Å"}, "lowest_mixture_of_other_formulas": [{"formula": "Pt2Zn3Sn2", "space_group": "P6_3/mmc", "share_of_atoms": 0.5, "formation_energy_eV_per_atom": -0.471, "structure_is_from": "the Materials Project"}, {"formula": "PdZn", "space_group": "P4/mmm", "share_of_atoms": 0.214, "formation_energy_eV_per_atom": -0.596, "structure_is_from": "the Materials Project"}, {"formula": "PdZn3", "space_group": "I4/mmm", "share_of_atoms": 0.143, "formation_energy_eV_per_atom": -0.376, "structure_is_from": "the Materials Project"}, {"formula": "Sn", "share_of_atoms": 0.143}], "energy_above_that_mixture_meV_per_atom": 9}, "notes_on_the_results": {"notes": ["No lower state came from starting with parallel spins."]}, "run_times": {"relaxation_and_ground_state": ["The learned potential PET-MAD, first guess at the structure, which DFT may not use (14 atoms): 11 s on 4 vCPUs (AMD EPYC).", "r²SCAN single point, 5 runs (14 atoms): from 10 s (192 k-points, light settings) to 25 s (576 k-points) on 4 vCPUs (AMD EPYC), summing to 86 s.", "r²SCAN relaxation, 2 runs (14 atoms): 10 s (243 k-points, 5 steps) and 16 s (576 k-points, 4 steps) on 16 vCPUs (AMD EPYC).", "r²SCAN single point with band energies (14 atoms, 243 k-points, bands at 101 k-points): 15 s on 16 vCPUs (AMD EPYC).", "r²SCAN single point with density of states (14 atoms, 98 k-points, 784-point k-mesh for the density of states): 10 s on 16 vCPUs (AMD EPYC).", "r²SCAN+SOC single point with density of states (14 atoms, 98 k-points, 784-point k-mesh for the density of states): 30 s on 16 vCPUs (AMD EPYC).", "Together these used 28 vCPU-minutes."]}}